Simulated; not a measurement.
{"formula": "Rb3MnIn3Br8", "space_group": "R-3m", "property": "electric field gradients and quadrupole couplings", "method": {"name": "r²SCAN+U+rVV10 (U = 1.7 eV on Mn)", "program": "dft", "known_error": "In our tests on 74 crystals, none a known magnet or with a U, 83 quadrupole couplings lay typically 10% from the measured ones, but small ones can be far off, and in four salts with nearly degenerate d orbitals Fe's Mössbauer splittings were mostly 1.6 to 3 times too large."}, "notes": ["The gradients are for atoms at rest. Vzz is the tensor's principal value of largest size. A coupling is the size of eQVzz/h, for the isotope's tabulated quadrupole moment Q (Stone, IAEA, INDC(NDS)-0833, 2021). A site's number counts its element's sites in the structure's order.", "Spin–orbit coupling is left out, which can move the gradients at and beside In. In our tests it moved some heavy elements' by next to nothing, and Bi's in Bi₂Se₃ by over half.", "The gradients are those of the magnetic state, whose order, uneven filling of the orbitals or slight distortion can give a site a gradient or an asymmetry that the structure's symmetry forbids. Where it makes a site's atoms differ, the largest is given. An NQR line leaves out the hyperfine field of that order, which would split it.", "The remaining notes are on the crystal's structure and ground state.", "In our tests on five chlorides and bromides, the gap in r²SCAN with a U was up to 1.5 eV too narrow.", "r²SCAN+U+rVV10 can choose the wrong magnetic order, or give one to a crystal that really has none."], "caution": "Some of these results are doubtful; see the notes after them.", "values": {"sites": {"Rb": {"Vzz_1e21_V_per_m2": 3.11, "asymmetry": 0.84, "isotope": "87Rb", "quadrupole_coupling_size_MHz": 10.0, "highest_NQR_line_MHz": 5.58}, "Mn": {"Vzz_1e21_V_per_m2": 0.2, "asymmetry": 0.0, "isotope": "55Mn", "quadrupole_coupling_size_MHz": 1.62, "highest_NQR_line_MHz": 0.485}, "In": {"Vzz_1e21_V_per_m2": 2.55, "asymmetry": 0.49, "isotope": "115In", "quadrupole_coupling_size_MHz": 47.7, "highest_NQR_line_MHz": 7.79}, "Br1": {"Vzz_1e21_V_per_m2": 0.93, "asymmetry": 0.0, "Vzz_axis": "along c", "isotope": "79Br", "quadrupole_coupling_size_MHz": 6.96, "highest_NQR_line_MHz": 3.48}, "Br2": {"Vzz_1e21_V_per_m2": 7.99, "asymmetry": 0.09, "Vzz_axis": "towards a neighbouring Mn", "isotope": "79Br", "quadrupole_coupling_size_MHz": 59.6, "highest_NQR_line_MHz": 29.9}}}, "structure": {"cell": {"a": 9.289, "c": 23.287}, "sites": [["Rb", "9d", 0.5, 0, 0.5], ["Mn", "3a", 0, 0, 0], ["In", "9e", 0.5, 0, 0], ["Br", "6c", 0, 0, 0.2529], ["Br", "18h", 0.1398, 0.8602, 0.0671]], "relaxed_in": "r²SCAN+U+rVV10 (U = 1.7 eV on Mn)", "starting_structure": "a calculated one from the Alexandria database"}, "ground_state": {"method": "r²SCAN+U+rVV10", "program": "dft", "energy_above_hull_meV_per_atom": 76, "magnetic_order": "ferromagnetic", "kind_of_order_is_decided_in_this_method": false}, "notes_on_the_results": {"notes": ["By Löwdin's projections, Br1's p orbital along the axis of Vzz holds 1.85 electrons, and the two across it 1.85 each on average; Br2's p orbital along the axis of Vzz holds 1.85 electrons, and the two across it 1.87 each on average. These counts move charge from anions to cations, so they compare only between sites with like neighbours, and to about 0.03 electron. In our tests an imbalance of under 0.2 electron followed the gradient poorly.", "Where the asymmetry is near 1, Vzz's sign and axis say little.", "The remaining notes are on the crystal's structure and ground state.", "The magnetic order is undecided, since the lowest states are too close to rank with confidence. The spins lie 9.3 Å or more apart and hardly couple, so they would be paramagnetic at all but the lowest temperatures."]}, "run_times": {"this_property": ["r²SCAN+U+rVV10 single point with electric field gradients (15 atoms, 4×4×4 k-mesh, spin-polarised): 30 s on 16 vCPUs (Intel Xeon).", "r²SCAN+U+rVV10 single point (15 atoms, 4×4×4 k-mesh, spin-polarised): 36 s on 16 vCPUs (Intel Xeon).", "Together these used 18 vCPU-minutes."]}}